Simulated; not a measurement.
{"formula": "Pb3ZrTi2O9", "space_group": "Cm", "property": "surface energy and band edges", "of": {"face": "(1 1 1)", "terminations": ["ZrTi2O6, with PbO2 at 1.94 Å beneath it as cut", "Pb2O, with PbO2 at 0.15 Å beneath it as cut"]}, "method": {"name": "r²SCAN on a slab", "program": "dft"}, "notes": ["The slab's two sides differ, so its energy and stress are their means, and any pair of numbers is in the order of the terminations.", "The slab is bare and stoichiometric. A learned potential (PET-OMat) chose its cut.", "The values leave out spin–orbit coupling.", "The remaining notes are on the crystal's structure and ground state.", "The gap in r²SCAN is typically 20 to 30% too narrow, by our tests."], "caution": "Some of these results are doubtful; see the notes after them.", "structure": {"cell": {"a": 10.276, "b": 5.604, "c": 7.035, "beta": 94.12}, "sites": [["Pb", "2a", 0, 0, 0], ["Pb", "2a", 0.3231, 0, 0.6337], ["Pb", "2a", 0.6577, 0, 0.3081], ["Zr", "2a", 0.6818, 0, 0.8039], ["Ti", "2a", 0.0066, 0, 0.4733], ["Ti", "2a", 0.3522, 0, 0.1323], ["O", "2a", 0.2168, 0, 0.275], ["O", "2a", 0.5385, 0, 0.9697], ["O", "2a", 0.8699, 0, 0.6121], ["O", "4b", 0.1232, 0.2377, 0.6052], ["O", "4b", 0.2997, 0.2449, 0.9496], ["O", "4b", 0.4615, 0.2527, 0.2828]], "relaxed_in": "r²SCAN", "starting_structure": "a calculated one from the Alexandria database", "slab": {"atoms": 75, "thickness_A": 19.8, "surface_cell": {"a": 5.85, "b": 8.99, "gamma": 75.6}}}, "values": {"mean_surface_energy_J_per_m2": null, "ionisation_energy_eV": null, "electron_affinity_eV": null}, "ground_state": {"method": "r²SCAN", "program": "dft", "energy_above_hull_meV_per_atom": 20, "magnetic_order": "none"}, "notes_on_the_results": {"notes": ["As cut, the slab has an electric field inside, from a polar cut or from charge that passes between its sides, and it wasn't relaxed. Another termination of this face needn't have one. Such a field tilts a slab's levels, and makes its energy depend on its thickness. So its figures are unreliable, and none is given as a value.", "The cut breaks 15.7 Pb–O (2.44 to 2.88 Å), 3.9 Ti–O (1.98 to 2.05 Å) and 2.0 Zr–O (2.09 Å) bonds per nm², besides 2.0 Pb–O (2.95 Å) contacts, for the two new faces together."], "on_the_method": {"known_error": "None applies, since it gives no value."}}, "run_times": {"this_property": ["The learned potential PET-OMat, first guess at the structure, which DFT may not use (15 atoms): 15 s on 4 vCPUs (AMD EPYC).", "The learned potential PET-OMat, screening and relaxations of candidate slabs, 6 runs (at most 128 atoms): from 88 s (1 face) to 15 min (13 faces) on 16 vCPUs (AMD EPYC), summing to 36 min.", "r²SCAN single point, 24 runs: from 13 s (30 atoms, 36 k-points) to 11 min (150 atoms, 35 k-points, cell with vacuum) on 16 vCPUs (AMD EPYC), summing to 60 min.", "r²SCAN single point, 5 runs (15 atoms): from 15 s (81 k-points) to 24 s (72 k-points) on 4 vCPUs (AMD EPYC), summing to 1.7 min.", "r²SCAN single point (180 atoms, 30 k-points, cell with vacuum): 9.9 min on 32 vCPUs (AMD EPYC).", "r²SCAN single point with band energies, 2 runs (15 atoms, bands at 1 k-point): 12 s (36 k-points) and 14 s (48 k-points) on 4 vCPUs (AMD EPYC).", "HSE06 single point with band energies (15 atoms, 48 k-points, bands at 4 k-points): 38 s on 16 vCPUs (AMD EPYC).", "Together these used 31 vCPU-hours.", "These runs were for 9 cuts of its faces together."]}}